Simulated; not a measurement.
{"reaction": "PCl2(hmds) → PCl2 + hmds", "what": "Loss of hmds from (bis(trimethylsilyl)amino)dichlorophosphine as a radical, in the gas", "ligands": {"hmds": "bis(trimethylsilyl)amido"}, "about": "Each species is calculated as one uncharged molecule in vacuum, in its lowest form found, whatever its form in a real solid, liquid or vapour. Molecules are chosen to fill series, and some have never been made.", "series": ["Loss of hmds from MCl2(hmds) as a radical, in the gas", "Loss of X from PCl2X as a radical, in the gas", "Loss of hmds from P(hmds)Z2 as a radical, in the gas"], "method": {"program": "The DFT code, in Gaussian basis sets, with all electrons and scalar relativity (X2C).", "structures": "Shapes, conformers and spins were searched with the learned potential OrbMol-v2. The lowest few of each spin were then relaxed in PBE0-D3(BJ), which also gave the harmonic vibrations. That used x2c-TZVPPall on C and H, and the energies' basis on other atoms.", "energies": "Single points on those structures, each with a search for lower electronic states, in x2c-TZVPPall (quadruple zeta from K on) with added diffuse functions, and with no counterpoise correction. Open shells are unrestricted, and so is a singlet where that lowers it. Each species has the spin that is lowest in ωB97M-V, which is the main method. ωB97M(2) is a double hybrid.", "CCSD(T)": "On restricted Hartree–Fock orbitals, in x2c-TZVPPall, plus MP2's change on going to x2c-QZVPPall with added diffuse functions. Hf to Hg instead have cc-pwCVTZ-PP and cc-pwCVQZ-PP, with core potentials. The valence is correlated, with any shells just under it, and the rest is frozen. It isn't extrapolated to a complete basis.", "thermal_terms": "An ideal gas at 1 bar, of rigid rotors with PBE0-D3(BJ)'s unscaled harmonic vibrations. The entropy of modes under about 100 cm⁻¹ is damped by Grimme's formula. Only one conformer counts, so entropies and free energies of floppy molecules are rough. All the methods share these terms, and the spin–orbit shift.", "charges_and_bond_orders": "Intrinsic charges and spin populations come from the DFT code's own form of intrinsic atomic orbitals, and bond orders are Wiberg–Mayer indices in similar orbitals.", "spin_orbit_coupling": "Only degenerate radicals' first-order lowering is counted, from their PBE0 orbitals, or for a free atom from the DFT code's built-in PBE atom."}, "check_against_measurements": "This reaction counts as unchecked, as the check had too few cases like it. On 36 measured main-group bond enthalpies (nearly all to H, halogens or alkyls, and none of them to Ga or In), ωB97M-V is off by a mean of 10 kJ/mol (3.1%), and passes the marks that were set beforehand.", "check_of_the_search": "Of 139 random reactions that were searched again, with 2.5 times the effort and other random starts, 0 of 263 species and 2 of 32 saddles came out over 4 kJ/mol lower. The largest fall in a barrier was 41 kJ/mol (13%). The reaction enthalpies moved by a mean of 0.1 kJ/mol (0.04%). That leaves out 1 whose repeat hadn't ended.", "products_less_reactants": {"enthalpy_at_298_K_kJ_per_mol": {"ωB97M-V": 363.7, "PBE0-D3(BJ)": 347.2, "r²SCAN-D4": 326.9, "ωB97M(2)": 367.9, "CCSD(T)": 360.3}, "agreement": "The 5 values agree on its sign. They span 41 kJ/mol, or 11% of ωB97M-V's.", "its_parts_kJ_per_mol": {"ωB97M-V electronic energy": 374.9, "spin–orbit shift": 0.0, "PBE0-D3(BJ) zero-point energy": -14.5, "heating to 298 K": 3.3}, "PBE0-D3(BJ)_entropy_at_298_K_J_per_mol_K": 222, "ωB97M-V_Gibbs_energy_at_1_bar_kJ_per_mol": {"298 K": 298, "500 K": 253, "700 K": 209}, "D3(BJ)_dispersion's_part_of_PBE0's_value_kJ_per_mol": 33.3}, "the_broken_bond_in_PBE0-D3(BJ)": {"ligand": "hmds", "distances_Å": {"P–N": 1.66}, "bond_order": 1.05, "relaxed_force_constant_N_per_m": 431, "ligand's_intrinsic_charge_e": -0.2, "ligand's_Bader_charge_e": -0.63, "electronic_energy_to_part_the_unrelaxed_fragments_kJ_per_mol": 382, "their_relaxation_afterwards_kJ_per_mol": {"the rest": -7, "the ligand": -18}}, "ceilings_on_the_rate": {"method": "A rough ceiling, as no path was searched: the equilibrium constant, times the rate at which the two products would rejoin if every collision of hard spheres 5 Å across did so, and at most kT/h. A barrier to rejoining, a change of spin or the need to line up makes the real rate lower, perhaps by powers of ten. It's the forward rate alone, in the high-pressure limit, so a small molecule at a reactor's pressure can be far slower, and a surface far faster. The rates aren't checked against measurements, and an error of 10 kJ/mol changes one 8-fold at 300 °C. The methods share their entropies, whose error can be tenfold too, and isn't in the spread.", "200 °C": {"log10_of_the_rate_per_s": {"ωB97M-V": -18.9, "PBE0-D3(BJ)": -17.1, "r²SCAN-D4": -14.8, "ωB97M(2)": -19.3, "CCSD(T)": -18.5}, "spread_across_methods_in_powers_of_ten": 4.5, "in_ωB97M-V": {"set_by": "the products' parting", "ΔH_kJ_per_mol": 362, "log10_of_the_prefactor_of_exp(−ΔH/RT)_per_s": 21.1}}, "300 °C": {"log10_of_the_rate_per_s": {"ωB97M-V": -11.9, "PBE0-D3(BJ)": -10.4, "r²SCAN-D4": -8.6, "ωB97M(2)": -12.3, "CCSD(T)": -11.6}, "spread_across_methods_in_powers_of_ten": 3.7, "in_ωB97M-V": {"set_by": "the products' parting", "ΔH_kJ_per_mol": 361, "log10_of_the_prefactor_of_exp(−ΔH/RT)_per_s": 21.0}}, "400 °C": {"log10_of_the_rate_per_s": {"ωB97M-V": -7.1, "PBE0-D3(BJ)": -5.8, "r²SCAN-D4": -4.2, "ωB97M(2)": -7.4, "CCSD(T)": -6.8}, "spread_across_methods_in_powers_of_ten": 3.2, "in_ωB97M-V": {"set_by": "the products' parting", "ΔH_kJ_per_mol": 360, "log10_of_the_prefactor_of_exp(−ΔH/RT)_per_s": 20.8}}}, "species": [{"species": "PCl2(hmds)", "name": "(bis(trimethylsilyl)amino)dichlorophosphine", "formula": "C6H18Cl2NPSi2", "spin": "singlet", "starts_relaxed": {"by the learned potential": 32, "by DFT, until clearly higher": 2}, "in_PBE0-D3(BJ)": {"bonds_to_the_centre": [{"ligand": "Cl", "count": 2, "distances_Å": {"P–Cl": 2.095}, "bond_order": 0.83, "relaxed_force_constant_N_per_m": 190, "ligand's_intrinsic_charge_e": -0.31}, {"ligand": "hmds", "count": 1, "distances_Å": {"P–N": 1.66}, "bond_order": 1.05, "relaxed_force_constant_N_per_m": 431, "ligand's_intrinsic_charge_e": -0.2}], "angles_degrees": {"Cl–P–Cl": [98], "Cl–P–N": [103, 104]}, "centre's_charge_e": {"intrinsic": 0.81, "Bader": 1.79}, "dipole_moment_D": 3.6, "highest_filled_level_eV": -7.17, "orbital_gap_eV": 6.5, "zero_point_energy_kJ_per_mol": 614.5, "entropy_at_298_K_J_per_mol_K": 595, "strongest_harmonic_infrared_bands_[cm⁻¹,km/mol]": [[869, 153], [877, 196], [888, 399], [986, 498], [1284, 123]], "atoms_Å": "P 0.000 0.000 0.000; Cl -1.807 1.041 0.196; Cl -0.296 -0.763 -1.925; C -0.604 -4.014 -0.214; Si -1.390 -2.642 0.777; C -2.960 -2.077 -0.051; C -1.895 -3.272 2.466; N -0.186 -1.330 0.976; Si 1.022 -1.402 2.293; C 2.418 -0.208 1.954; C 0.227 -0.926 3.912; C 1.761 -3.116 2.368; H 0.287 -4.413 0.273; H -1.314 -4.835 -0.341; H -0.319 -3.656 -1.204; H -3.495 -1.347 0.556; H -2.801 -1.650 -1.039; H -3.596 -2.960 -0.160; H -1.081 -3.676 3.067; H -2.391 -2.488 3.041; H -2.620 -4.076 2.314; H 2.108 0.837 1.990; H 3.171 -0.360 2.734; H 2.895 -0.385 0.989; H 0.991 -0.849 4.690; H -0.522 -1.643 4.246; H -0.257 0.050 3.821; H 1.036 -3.905 2.565; H 2.503 -3.141 3.170; H 2.274 -3.351 1.433"}}, {"species": "PCl2", "name": "phosphorus dichloride", "formula": "Cl2P", "spin": "doublet", "⟨S²⟩_in_ωB97M-V": 0.753, "starts_relaxed": {"by the learned potential": 8, "by DFT, until clearly higher": 3}, "in_PBE0-D3(BJ)": {"bonds_to_the_centre": [{"ligand": "Cl", "count": 2, "distances_Å": {"P–Cl": 2.034}, "bond_order": 1.05, "relaxed_force_constant_N_per_m": 269, "ligand's_intrinsic_charge_e": -0.21}], "angles_degrees": {"Cl–P–Cl": [102]}, "centre's_charge_e": {"intrinsic": 0.42, "Bader": 1.13}, "centre's_intrinsic_spin_population": 0.84, "dipole_moment_D": 0.57, "highest_filled_level_eV": -6.64, "orbital_gap_eV": 3.46, "zero_point_energy_kJ_per_mol": 7.6, "entropy_at_298_K_J_per_mol_K": 287, "strongest_harmonic_infrared_bands_[cm⁻¹,km/mol]": [[207, 1], [524, 145], [534, 38]], "atoms_Å": "P 0.000 0.000 0.000; Cl -0.631 -0.293 1.912; Cl 1.690 -1.129 -0.078"}}, {"species": "hmds", "name": "bis(trimethylsilyl)aminyl radical", "formula": "C6H18NSi2", "smiles": "C[Si](C)(C)[N][Si](C)(C)C", "spin": "doublet", "⟨S²⟩_in_ωB97M-V": 0.754}], "run_times": ["search over shapes, conformers and spins, with the learned potential OrbMol-v2, 3 runs (3 to 30 atoms): 11 to 237 s each on 4 vCPUs (AMD EPYC, Intel Xeon).", "PBE0-D3(BJ) relaxations and vibrations, in the DFT code (30 atoms): 273 s on 16 vCPUs (AMD EPYC).", "single points in four functionals, with PBE0's charges and bond orders, in the DFT code (30 atoms): 165 s on 16 vCPUs (AMD EPYC).", "PBE0-D3(BJ) relaxations and vibrations, in the DFT code (3 atoms): 29 s on 4 vCPUs (AMD EPYC).", "single points in four functionals, with PBE0's charges and bond orders, in the DFT code (3 atoms): 11 s on 4 vCPUs (AMD EPYC).", "PBE0-D3(BJ) relaxations and vibrations, in the DFT code (27 atoms): 251 s on 8 vCPUs (AMD EPYC).", "single points in four functionals, with PBE0's charges and bond orders, in the DFT code (27 atoms): 218 s on 8 vCPUs (AMD EPYC).", "CCSD(T) in a triple-zeta basis, and MP2 in a quadruple-zeta one, in the DFT code, 2 runs (27 to 30 atoms): 64 to 80 s each on one H200.", "CCSD(T) in a triple-zeta basis, and MP2 in a quadruple-zeta one, in the DFT code (3 atoms): 9 s on 4 vCPUs (AMD EPYC).", "PBE0-D3(BJ) single points of the two unrelaxed fragments, in the DFT code (27 atoms): 19 s on 8 vCPUs (AMD EPYC)."]}